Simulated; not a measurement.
{"formula": "Sr2Pd3As3", "space_group": "Immm", "property": "relaxed structure and formation energy", "method": {"name": "r²SCAN", "program": "dft", "known_error": "On compounds other than oxides and halides in our tests, it missed measured formation enthalpies by 0.06 eV per atom and volumes by 1.6% on average. Its competing phases and elements may have used any of our builds. Put on one zero, their energies agreed within 0.13 meV per atom in nine of ten, but about one magnetic run in fifty ended in another state."}, "notes": ["A learned potential took the relaxation's first steps, and DFT finished it. No distortion of lower symmetry was looked for, except any that an order of spins or orbitals brings, so the crystal may be unstable against one.", "The hull is built from a list of measured and predicted phases of these elements, in the same method. Most of those were relaxed by a learned potential and then loosely by DFT, which in a few left the potential's cell as it was.", "In our tests the cohesive energies of 22 transition metals missed by 0.4 eV per atom on average, and a compound carries its elements' errors in proportion.", "The states at the Fermi level are averaged over about 0.1 eV.", "A label such as Sr1 counts that element's sites, in the structure's order.", "The formation energy is relative to fcc Sr (ferromagnetic in r²SCAN, unlike the real metal; the moments lower that metal by about 8 meV per Sr atom), fcc Pd (ferromagnetic in r²SCAN, unlike the real metal; the moments lower that metal by about 10 meV per Pd atom) and black As (not its usual form).", "Our list of phases has no other structure of this formula, so none was compared."], "values": {"formation_energy_eV_per_atom": -0.951, "energy_above_hull_meV_per_atom": 0, "cohesive_energy_eV_per_atom": 4.01, "band_gap_eV": 0.0, "states_at_fermi_level_per_eV_per_atom": 0.3, "unenhanced_sommerfeld_coefficient_mJ_per_K2_per_mol_of_atoms": 0.71, "density_g_per_cm3": 7.06, "volume_Å3_per_atom": 21.13, "magnetic_order": "none", "dimensions_of_bonding": 3, "is_polar": false, "nearest_neighbours_Å": {"Pd–As": 2.47, "Sr–Pd": 3.24, "Sr–As": 3.27}, "neighbours": {"Sr1": "6 Pd (2 at 3.24, 2 at 3.37 and 2 at 3.44 Å) and 8 As (4 at 3.32 and 4 at 3.33 Å) [1 more As at 3.96 Å]", "Sr2": "6 As (4 at 3.27 and 2 at 3.32 Å) and 8 Pd (2 at 3.34, 2 at 3.36 and 4 at 3.37 Å) [SrAs₆ trigonal prism]", "Pd1 and Pd2": "4 As at 2.60 to 2.61 Å, 4 Pd at 3.07 Å and 4 Sr at 3.34 to 3.36 Å", "Pd3": "4 As (2 at 2.54 and 2 at 2.56 Å), 4 Pd at 3.07 Å and 4 Sr (2 at 3.37 and 2 at 3.44 Å) [PdAs₄ tetrahedron, angles 106 to 118°]", "Pd4": "3 As (2 at 2.47 and 1 at 2.48 Å) and 2 Sr at 3.24 Å [PdAs₃ trigonal plane]", "As1": "4 Pd (2 at 2.54 and 2 at 2.56 Å), 1 As at 2.55 Å and 4 Sr at 3.33 Å", "As2": "2 Pd at 2.47 Å, 1 As at 2.55 Å and 6 Sr at 3.32 Å", "As3": "5 Pd (1 at 2.48, 2 at 2.60 and 2 at 2.61 Å) and 4 Sr at 3.27 Å"}, "lowest_mixture_of_other_formulas": [{"formula": "Sr3Pd4As4", "space_group": "Pmmm", "share_of_atoms": 0.688, "formation_energy_eV_per_atom": -0.991, "structure_is_from": "OQMD"}, {"formula": "SrPd2As2", "space_group": "I4/mmm", "share_of_atoms": 0.312, "formation_energy_eV_per_atom": -0.839, "structure_is_from": "the Materials Project"}], "energy_above_that_mixture_meV_per_atom": -7}, "structure": {"cell": {"a": 4.366, "b": 4.323, "c": 35.828}, "sites": [["Sr", "4i", 0, 0, 0.1768], ["Sr", "4j", 0.5, 0, 0.0711], ["Pd", "2a", 0, 0, 0], ["Pd", "2c", 0.5, 0.5, 0], ["Pd", "4j", 0.5, 0, 0.251], ["Pd", "4j", 0.5, 0, 0.3905], ["As", "4i", 0, 0, 0.2872], ["As", "4i", 0, 0, 0.3585], ["As", "4j", 0.5, 0, 0.4598]], "relaxed_in": "r²SCAN", "before_relaxation": {"source": "a calculated one, made by putting other elements into a structure from the Materials Project or the Crystallography Open Database and relaxing it with the learned potential PET-OMat", "space_group": "Immm", "cell": {"a": 4.373, "b": 4.39, "c": 36.041}, "sites": [["Sr", "4i", 0, 0, 0.1773], ["Sr", "4j", 0.5, 0, 0.0718], ["Pd", "2a", 0, 0, 0], ["Pd", "2c", 0.5, 0.5, 0], ["Pd", "4j", 0.5, 0, 0.2508], ["Pd", "4j", 0.5, 0, 0.3909], ["As", "4i", 0, 0, 0.2866], ["As", "4i", 0, 0, 0.358], ["As", "4j", 0.5, 0, 0.4598]]}}, "notes_on_the_results": {"notes": ["Through its 8 As, Sr1 shares faces with 4 Sr, edges with 6 Sr and 6 Pd, and corners with 4 Sr and 12 Pd. Through its 6 As, Sr2 shares faces with 2 Sr, edges with 4 Sr and 8 Pd, and corners with 8 Sr (Sr–As–Sr 135 to 140°) and 8 Pd. Through their 4 As, Pd1 and Pd2 each share edges with 4 Sr and 6 Pd, and corners with 8 Sr and 4 Pd (Pd–As–Pd 123 to 124°). Through its 4 As, Pd3 shares edges with 4 Sr and 4 Pd, and corners with 8 Sr and 4 Pd (Pd–As–Pd 115 to 118°). Through its 3 As, Pd4 shares edges with 6 Sr, and corners with 4 Sr and 6 Pd (Pd–As–Pd 123 to 125°).", "The relaxed crystal is itself among the listed phases, one built by analogy with a form of Sr₂Pd₃P₃.", "No lower state came from starting with parallel spins."]}, "run_times": {"relaxation_and_ground_state": ["The learned potential PET-MAD, first guess at the structure, which DFT may not use (16 atoms): 12 s on 4 vCPUs (AMD EPYC).", "r²SCAN single point, 5 runs (16 atoms): from 15 s (128 k-points, light settings) to 49 s (256 k-points) on 4 vCPUs, summing to 3.0 min.", "r²SCAN relaxation, 2 runs (16 atoms): 48 s (144 k-points, 5 steps) and 94 s (256 k-points, 4 steps) on 4 vCPUs (Intel Xeon).", "r²SCAN single point with band energies (16 atoms, 160 k-points, bands at 156 k-points): 2.9 min on 4 vCPUs (Intel Xeon Platinum 8488C).", "Together these used 34 vCPU-minutes."]}}